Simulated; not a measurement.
{"formula": "ZnIn2S4", "space_group": "P6_3mc", "property": "Pockels effect", "method": {"name": "r²SCAN perturbation theory for χ⁽²⁾, the Raman tensors and the Born charges, and r²SCAN+rVV10 finite displacements for the vibrations at Γ, in a clamped cell at 0 K and at low optical frequency", "program": "The DFT code, with our own scripts for combining those by Veithen, Gonze and Ghosez's formula", "known_error": "The error of these figures isn't known, since our tests against measurement counted no such run."}, "notes": ["The remaining notes are on the crystal's structure and ground state.", "A real form can lie above another if it is made at high pressure or temperature. DFT can also misrank two forms, as r²SCAN puts rutile above anatase, and hcp Co above bcc."], "caution": "Some of these results are doubtful; see the notes after them.", "values": {"largest_r_pm_per_V": null, "largest_n3r_pm_per_V": null, "largest_n3r_over_the_permittivity_along_the_field_pm_per_V": null}, "structure": {"cell": {"a": 3.875, "c": 24.458}, "sites": [["Zn", "2a", 0, 0, 0], ["In", "2b", "1/3", "2/3", 0.1562], ["In", "2b", "1/3", "2/3", 0.8187], ["S", "2a", 0, 0, 0.1051], ["S", "2a", 0, 0, 0.3619], ["S", "2b", "1/3", "2/3", 0.7189], ["S", "2b", "1/3", "2/3", 0.9791]], "relaxed_in": "r²SCAN+rVV10", "starting_structure": "a measured one from the Crystallography Open Database"}, "ground_state": {"method": "r²SCAN+rVV10", "program": "dft", "energy_above_hull_meV_per_atom": 79, "magnetic_order": "none"}, "notes_on_the_results": {"notes": ["This run failed a check, so its figures are only in these notes, as calculated, and aren't given as values. In r²SCAN+rVV10 the least direct gap is only 0.54 eV, under our limit of 0.7 eV, below which a response of third order depends strongly on the gap, and may not be converged.", "The electrons' response keeps r²SCAN's own gap, which is about 0.5 eV on its k-mesh, though a mesh can miss the band edges. The cell is clamped, as above its acoustic resonances, so the part that a piezoelectric strain adds is left out.", "r in pm/V, with its electrons' and its ions' parts in brackets, and x along a and z along c: r₃₃ = −16.7 (−6.38, −10.3), r₁₃ = −9.58 (−3.96, −5.61), r₅₁ = −5.54 (−3.67, −1.87), and symmetry gives the rest.", "The largest coefficient for any polarisation of the light and direction of the field is 16.7 pm/V, for light polarised along c and a field along c. The clamped permittivity along that field is 12.0.", "Of that coefficient, taken as positive, the electrons give +6.38 pm/V and the ions +10.3. The ions' largest parts come from the vibrations at 165 cm⁻¹ (+6.15 pm/V, with its kinetic energy 74% on S and 23% on Zn) and 297 cm⁻¹ (+2.82 pm/V, with 83% on S and 17% on In).", "The electrons' refractive index n at low frequency is 2.574 for light polarised across c and 2.675 along it. A field E changes the refractive index n by −n³rE/2.", "The product n³r reaches 320 pm/V, for about the same light and field as r.", "The ratio of n³r to the clamped permittivity along the field reaches 26.6 pm/V, for about the same light and field as r.", "The remaining notes are on the crystal's structure and ground state.", "The crystal's relaxation moved far from the starting structure.", "The crystal lies 79 meV per atom above another structure of this formula, one from the Materials Project in space group Fd-3m.", "At its size, the gap in r²SCAN+rVV10 is typically 20 to 40% too narrow, by our tests, and can be under half the real one."]}, "run_times": {"this_property": ["r²SCAN DFPT Raman tensors and χ⁽²⁾ with their ground state (14 atoms, 36 k-points, 242-point k-mesh for the density and further k-points of its own for the field's response): 15 min on 16 vCPUs (Intel Xeon).", "r²SCAN+rVV10 finite-difference Γ-point phonons with their ground state (14 atoms, 200 k-points): 65 s on 16 vCPUs (AMD EPYC).", "r²SCAN DFPT permittivity and Born charges with their ground state (14 atoms, 200 k-points, further k-points of its own for the field's response): 91 s on 16 vCPUs (Intel Xeon).", "Together these used 4.6 vCPU-hours."]}}